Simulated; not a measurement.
{"formula": "BiCr3(BO3)4", "space_group": "R32", "property": "phonon spectrum", "method": {"name": "harmonic phonons by finite displacements in r²SCAN+U", "program": "The DFT code for the forces and phonopy 4.13 for the interpolation, with our own scripts for the force constants and sums", "known_error": "In our tests of r²SCAN on magnetic insulators, mostly with a U, the highest optical frequency at Γ, without any longitudinal shift, was typically 1% from the measured one and at worst 35% (17 crystals), and the entropy, which lacks the spins' part, up to 22% too low (4)."}, "notes": ["The force constants are from frozen waves at 4 distinct wavevectors, on a superlattice that is at least 12 Å across.", "The LO–TO splitting is from Born charges and ε∞ found by perturbation theory with PBEsol+U, on the crystal as relaxed in PBEsol+U, with a U of 2.8 eV on Cr, so the longitudinal modes and the highest frequency are less sure than the rest.", "The optical frequencies at Γ are without the shift of the longitudinal modes.", "The sums over the modes are given whether or not the crystal survives to each temperature, and leave out anharmonicity, thermal expansion and the spins' part.", "An instability between the calculated wavevectors could be missed, as could a weak one to a uniform strain.", "The Debye temperature is that of a Debye spectrum with the same mean frequency, and can lie far from the usual one, which rests on the sound waves.", "The dispersion's lines are in the reciprocal axes of the conventional cell, and run from Γ up to the wave that doubles the primitive cell. A point with * is interpolated, which is least sure for the lowest branches, and can make a real mode imaginary. At ζ = 0 the longitudinal modes have their shift for that direction.", "Wavevectors q are in the reciprocal axes of the conventional cell. After ≡ comes the shortest equivalent one.", "The vibrations are calculated without spin–orbit coupling, which can shift them with such heavy atoms.", "The remaining notes are on the crystal's structure and ground state.", "In our tests on oxides, the gap in r²SCAN with a U missed measured ones by 0.5 eV on average, and was about as often too wide as too narrow.", "With spin–orbit coupling a gap in r²SCAN+U is usually too narrow, so it needn't be nearer the real one than the gap without.", "r²SCAN+U can choose the wrong magnetic order, or give one to a crystal that really has none."], "structure": {"cell": {"a": 9.535, "c": 7.522}, "sites": [["Bi", "3a", 0, 0, 0], ["Cr", "9d", 0.5562, 0, 0], ["B", "3b", 0, 0, 0.5], ["B", "9e", 0.4431, 0, 0.5], ["O", "9e", 0.5879, 0, 0.5], ["O", "9e", 0.8552, 0, 0.5], ["O", "18f", 0.03, 0.218, 0.185]], "relaxed_in": "r²SCAN+U (U = 1 eV on Cr)", "starting_structure": "a calculated one from the Alexandria database"}, "values": {"has_imaginary_modes": false, "highest_frequency_cm-1": 1411, "optical_frequencies_at_gamma_cm-1": [64, 90, 90, 134, 197, 197, 208, 209, 209, 221, 236, 236, 248, 260, 285, 285, 309, 310, 310, 323, 334, 334, 357, 357, 403, 431, 433, 433, 464, 464, 471, 471, 506, 590, 590, 632, 642, 642, 653, 675, 678, 678, 725, 725, 746, 970, 987, 987, 1003, 1205, 1205, 1227, 1227, 1233, 1291, 1313, 1313], "highest_longitudinal_frequency_at_gamma_cm-1": 1408, "frequencies_at_zone_boundary_cm-1": {"q = (1/2, 0, 1/2)": [58, 69, 102, 128, 133, 141, 162, 183, 196, 200, 207, 227, 243, 254, 256, 269, 271, 277, 284, 291, 307, 316, 330, 341, 353, 361, 394, 420, 421, 433, 433, 451, 457, 459, 478, 478, 591, 602, 622, 641, 646, 666, 677, 680, 711, 714, 733, 756, 969, 987, 993, 994, 1199, 1221, 1228, 1248, 1249, 1312, 1317, 1355], "q = (0, 1/2, 1) ≡ (1/2, 1/2, 0)": [65, 80, 101, 112, 147, 171, 181, 198, 205, 216, 227, 243, 248, 256, 264, 272, 278, 278, 290, 296, 325, 332, 335, 352, 366, 386, 390, 397, 406, 423, 431, 441, 445, 449, 450, 482, 594, 606, 617, 638, 648, 672, 678, 682, 687, 724, 738, 752, 974, 985, 986, 997, 1203, 1216, 1222, 1251, 1293, 1293, 1308, 1411], "q = (0, 0, 3/2) ≡ (0, 1, 1/2)": [80, 98, 98, 153, 153, 169, 169, 192, 224, 225, 225, 232, 257, 257, 264, 264, 310, 310, 323, 326, 326, 327, 332, 366, 375, 387, 387, 403, 403, 403, 417, 420, 420, 469, 469, 475, 595, 605, 605, 638, 638, 672, 683, 683, 701, 701, 744, 749, 971, 988, 990, 990, 1208, 1208, 1217, 1267, 1267, 1353, 1353, 1359]}, "dispersion_cm-1": {"(ζ, 0, 0)": {"ζ = 0": [0, 0, 0, 64, 90, 102, 134, 197, 197, 208, 209, 210, 221, 236, 239, 248, 260, 285, 292, 309, 310, 310, 323, 334, 340, 357, 357, 403, 431, 433, 434, 464, 469, 471, 506, 532, 590, 590, 632, 642, 642, 653, 675, 678, 682, 725, 727, 746, 970, 987, 987, 1003, 1205, 1224, 1227, 1233, 1253, 1291, 1313, 1408], "ζ = 3/4*": [78, 83, 97, 105, 161, 166, 188, 195, 209, 217, 232, 235, 247, 258, 269, 275, 279, 282, 294, 301, 308, 325, 332, 353, 363, 373, 382, 405, 412, 422, 428, 440, 443, 452, 467, 487, 591, 600, 613, 636, 650, 675, 680, 682, 687, 723, 735, 757, 971, 985, 990, 994, 1203, 1215, 1221, 1258, 1273, 1296, 1336, 1394], "ζ = 3/2": [65, 80, 101, 112, 147, 171, 181, 198, 205, 216, 227, 243, 248, 256, 264, 272, 278, 278, 290, 296, 325, 332, 335, 352, 366, 386, 390, 397, 406, 423, 431, 441, 445, 449, 450, 482, 594, 606, 617, 638, 648, 672, 678, 682, 687, 724, 738, 752, 974, 985, 986, 997, 1203, 1216, 1222, 1251, 1293, 1293, 1308, 1411]}, "(ζ, ζ, 0)": {"ζ = 0": [0, 0, 0, 64, 90, 102, 134, 197, 197, 208, 209, 210, 221, 236, 239, 248, 260, 285, 292, 309, 310, 310, 323, 334, 340, 357, 357, 403, 431, 433, 434, 464, 469, 471, 506, 532, 590, 590, 632, 642, 642, 653, 675, 678, 682, 725, 727, 746, 970, 987, 987, 1003, 1205, 1224, 1227, 1233, 1253, 1291, 1313, 1408], "ζ = 1/3*": [57, 74, 95, 106, 128, 170, 192, 201, 205, 206, 226, 226, 232, 251, 253, 270, 271, 279, 293, 303, 313, 321, 330, 346, 353, 377, 378, 402, 414, 428, 431, 444, 448, 456, 476, 497, 593, 603, 620, 639, 646, 668, 678, 680, 686, 724, 735, 750, 971, 986, 987, 997, 1203, 1217, 1223, 1248, 1285, 1292, 1311, 1409], "ζ = 1/2": [65, 80, 101, 112, 147, 171, 181, 198, 205, 216, 227, 243, 248, 256, 264, 272, 278, 278, 290, 296, 325, 332, 335, 352, 366, 386, 390, 397, 406, 423, 431, 441, 445, 449, 450, 482, 594, 606, 617, 638, 648, 672, 678, 682, 687, 724, 738, 752, 974, 985, 986, 997, 1203, 1216, 1222, 1251, 1293, 1293, 1308, 1411]}, "(0, 0, ζ)": {"ζ = 0": [0, 0, 0, 69, 90, 90, 155, 197, 197, 208, 209, 209, 221, 236, 236, 256, 263, 285, 285, 310, 310, 323, 331, 334, 334, 357, 357, 407, 433, 433, 464, 464, 471, 471, 475, 506, 590, 590, 632, 642, 642, 653, 678, 678, 721, 725, 725, 777, 970, 987, 987, 1003, 1205, 1205, 1227, 1227, 1233, 1292, 1313, 1313], "ζ = 3/4*": [82, 90, 94, 109, 143, 174, 186, 190, 209, 217, 220, 225, 236, 264, 271, 271, 279, 283, 288, 293, 303, 318, 322, 345, 356, 358, 389, 410, 419, 435, 439, 443, 451, 456, 471, 472, 586, 604, 607, 634, 654, 679, 680, 682, 694, 728, 728, 770, 972, 984, 993, 994, 1207, 1207, 1224, 1245, 1267, 1294, 1333, 1366], "ζ = 3/2": [80, 98, 98, 153, 153, 169, 169, 192, 224, 225, 225, 232, 257, 257, 264, 264, 310, 310, 323, 326, 326, 327, 332, 366, 375, 387, 387, 403, 403, 403, 417, 420, 420, 469, 469, 475, 595, 605, 605, 638, 638, 672, 683, 683, 701, 701, 744, 749, 971, 988, 990, 990, 1208, 1208, 1217, 1267, 1267, 1353, 1353, 1359]}}, "density_of_states": {"bin_width_cm-1": 100, "percent_of_modes": [5, 9, 18, 13, 15, 2, 12, 6, 0, 7, 0, 0, 9, 4, 0]}, "mean_frequency_cm-1": 543, "mean_frequency_by_element_cm-1": {"Bi": 99, "Cr": 323, "B": 890, "O": 520}, "debye_temperature_of_the_mean_frequency_K": 1042, "widest_gap_cm-1": 196, "branch_groups": [{"branches": 36, "range_cm-1": [0, 532], "kinetic_energy_percent": {"O": 60, "Cr": 24}}, {"branches": 12, "range_cm-1": [585, 778], "kinetic_energy_percent": {"O": 68, "B": 29}}, {"branches": 1, "range_cm-1": [969, 974], "kinetic_energy_percent": {"O": 98}}, {"branches": 3, "range_cm-1": [982, 1003], "kinetic_energy_percent": {"O": 99}}, {"branches": 8, "range_cm-1": [1199, 1411], "kinetic_energy_percent": {"B": 72, "O": 28}}], "zero_point_energy_meV_per_atom": 101.1, "vibrational_free_energy_meV_per_atom": {"50 K": 101, "100 K": 100, "200 K": 94, "298 K": 83, "600 K": 18, "1000 K": -118}, "vibrational_entropy_J_per_K_mol_atoms": {"50 K": 0.7, "100 K": 2.9, "200 K": 8.5, "298 K": 13.9, "600 K": 26.8, "1000 K": 38.1}, "isochoric_heat_capacity_J_per_K_mol_atoms": {"50 K": 1.6, "100 K": 5.2, "200 K": 11.4, "298 K": 15.4, "600 K": 21.0, "1000 K": 23.3}, "isochoric_specific_heat_at_298_K_J_per_g_K": 0.512, "mean_on_site_force_constant_N_per_m": {"Bi": 170, "Cr": 377, "B": 603, "O": 347}, "rms_displacement_along_one_axis_at_298_K_Å": {"Bi": 0.074, "Cr": 0.057, "B": 0.068, "O": 0.08}, "rms_displacement_along_one_axis_at_0_K_Å": {"Bi": 0.031, "Cr": 0.035, "B": 0.05, "O": 0.055}, "rms_displacement_by_axis_at_298_K_Å": {"Bi": {"c": 0.078, "perpendicular to c": 0.072}, "Cr": {"c": 0.062, "perpendicular to c": 0.055}, "B": {"c": 0.076, "perpendicular to c": 0.063}, "O": {"c": 0.089, "perpendicular to c": 0.074}}}, "ground_state": {"method": "r²SCAN+U", "program": "dft", "energy_above_hull_meV_per_atom": 7, "magnetic_order": "ferromagnetic"}, "notes_on_the_results": {"notes": ["The zone's boundary is listed only where a wave doubles the cell. The softest mode there has 79% of its kinetic energy on Bi and 13% on O. Bi moves furthest.", "The forces are those of its calculated ferromagnetic order at 0 K."]}, "run_times": {"this_property": ["r²SCAN+U single point (20 atoms, 128 k-points, spin-polarised): 49 s on 4 vCPUs (AMD EPYC).", "r²SCAN+U single point, 101 runs (spin-polarised): from 16 s (20 atoms, 128 k-points) to 88 s (40 atoms, 64 k-points) on 16 vCPUs, summing to 72 min.", "PBEsol+U single point, 2 runs (20 atoms, spin-polarised): 16 s (54 k-points) and 36 s (6×6×6 k-mesh) on 4 vCPUs (AMD EPYC).", "PBEsol+U relaxation (20 atoms, 54 k-points, spin-polarised, 5 steps): 26 s on 4 vCPUs (AMD EPYC).", "PBEsol+U single point with band energies, 2 runs (20 atoms, 6×6×6 k-mesh, spin-polarised): 16 s (bands at 37 k-points) and 20 s (bands at 63 k-points) on 16 vCPUs (AMD EPYC).", "PBEsol+U single point with band energies (20 atoms, 6×6×6 k-mesh, bands at 12 k-points, spin-polarised): 38 s on 4 vCPUs (AMD EPYC).", "PBEsol+U DFPT permittivity and Born charges with their ground state (20 atoms, 100 k-points, further k-points of its own for the field's response, spin-polarised): 36 s on 16 vCPUs (AMD EPYC).", "phonopy, phonon spectrum and thermal properties from given force constants (20 atoms): 6 s on 4 vCPUs (AMD EPYC).", "phonopy, phonon density of states from given force constants (20 atoms): 4 s on 4 vCPUs (AMD EPYC).", "phonopy, phonon dispersion from given force constants (20 atoms): 3 s on 4 vCPUs (AMD EPYC).", "Together these used 20 vCPU-hours."]}}